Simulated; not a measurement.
{"material": "In on GaSb(110)", "family": "semiconductors under one contact", "design": {"semiconductor": "GaSb", "face": "(110)", "contact": "In"}, "name": "In on GaSb(110)", "semiconductor": "GaSb", "semiconductor_face": "(110)", "contact": "In", "contact_structure": "body-centred tetragonal", "contact_space_group": "I4/mmm", "spin": "none, so any magnetic order is left out", "terminating_element": null, "segregated_element": null, "method": "Periodic cells of alternating semiconductor and contact, each with two interfaces and its own orientation of the contact, which takes the strain. The learned potential PET-MAD chose each cell's endings and arrangement. Our DFT code then relaxed all but the semiconductor's middle in r²SCAN (PAW, 480 eV). A barrier joins r²SCAN's Fermi level to the bulk's HSE06 band edges through the electrostatic potential in that middle, with spin–orbit coupling in the valence edge. It and the interface energy are means of the cell's two interfaces. The interface energy is against the bulk semiconductor and the strained contact, whose strain energy is the learned potential's, at the chemical potentials given, and against the pure element for any added atoms. A relaxation has settled once its forces are under 0.12 eV/Å and the next step promises under 0.03 eV, or once they are under 0.35 eV/Å and two steps have gained under 0.03 eV.", "check_against_measurements": {"summary": "The calculated electron barriers were compared with 84 published values, for cleanly laid metals and a few silicides on 16 semiconductors, and their difference between two semiconductors under one contact was 0.42 eV off (root mean square), or 0.38 eV without two partly finished cases. Diamond, SiC, GaN and ZnO were then set aside, as their barriers had been 0.6 to 1.2 eV off in separate checks of changing the contact, and on the other eleven it was 0.30 eV off, against 0.58 eV for predicting none, with barriers that were 0.16 eV too low on average, and nearly 0.4 eV on ZnS, ZnTe and CdTe. The difference between two contacts on one III–V crystal was worse than predicting none, and so was that between two nitrides or other such compounds on Si or Ge. On Ge, counting a later comparison, six of the seven contacts that were calculated under 0.35 eV measure 0.49 to 0.60. The ordered alloys, InAs, GaSb, AlSb, AlP, BP, BAs, BeTe, CdSe, the polar faces of CdS, compound contacts on any of these but Si and Ge, hole barriers, interface energies and the effect of changing the face are unchecked.", "properties": {"electron barrier": {"bar": "missed, with an error in a change of 0.42 eV, against a bar of 0.40 and 1.50 for predicting no change, once two partly finished cases are counted", "least_change_taken_as_resolved": "0.45 eV"}}, "failed": {"a barrier's change between two contacts on one III–V crystal": "an error in a change of 0.22 eV, against a bar of 0.40 and 0.17 for predicting no change", "a barrier's change between two nitrides or other such compounds on Si or Ge": "an error in a change of 0.36 eV, against a bar of 0.40 and 0.26 for predicting no change"}}, "notes": ["every interface is clean and at 0 K; the search lets the outer 3 to 4 Å of each crystal mix, which for a reactive metal can take up most or all of the contact, as that may be only 11 Å thick", "the search is short and can miss the lowest arrangement, and the barriers have no image lowering or band bending", "VASP supplied the band edges' small steps from the k-mesh to the true extrema, and the spin–orbit shift", "the k-mesh is shifted to leave out the zone's centre, so states at a band's very edge aren't sampled; a negative barrier means that the Fermi level lies in the band, and its size is rough"], "caution": "Some of these results are doubtful; see the notes after them.", "electron_barrier_eV": 0.49, "hole_barrier_eV": 0.04, "hse06_band_gap_eV": 0.54, "interface_energy_J_per_m2": 0.21, "values_are": "means over the cells", "cells_without_a_result": 0, "barrier_standard_error_eV": 0.07, "barrier_standard_error_is": "from the 0.14 eV by which such a contact's cells usually scatter", "chemical_potentials_against_the_elements_eV": {"Ga": -0.23, "Sb": -0.23, "In": 0.0}, "cells": [{"contact_face": "(110)", "contact_strains_percent": [4.9, -5.3], "area_angstrom2": 79.8, "formula": "Ga32In41Sb36", "electron_barrier_eV": 0.52, "hole_barrier_eV": 0.02, "interface_energy_J_per_m2": 0.19, "k_mesh": [4, 4, 1], "largest_force_eV_per_angstrom": 0.081, "relaxation_settled": true, "thickest_mixed_layer_angstrom": 0.0, "contact_atoms": 41, "contact_atoms_over_3.6_angstrom_from_the_semiconductors": 29, "structure_from_the_learned_potential": {"lattice_angstrom": [[4.336, 6.132, 0.0], [-8.672, 6.132, 0.0], [0.718, 0.992, 39.433]], "species": ["In", "In", "In", "In", "In", "In", "In", "In", "In", "In", "In", "In", "In", "In", "Ga", "Ga", "Sb", "Sb", "Sb", "Sb", "Sb", "Sb", "Ga", "Ga", "Ga", "Ga", "Ga", "Ga", "Sb", "Sb", "Sb", "Sb", "Sb", "Sb", "Ga", "Ga", "Ga", "Sb", "Sb", "Sb", "Ga", "Ga", "Ga", "Sb", "Sb", "Sb", "Ga", "Ga", "Ga", "Sb", "Sb", "Sb", "Ga", "Ga", "Ga", "Sb", "Sb", "Sb", "Ga", "Ga", "Ga", "Sb", "Sb", "Sb", "Ga", "Ga", "Ga", "Sb", "Sb", "Sb", "Ga", "Ga", "Ga", "Ga", "Ga", "Ga", "Sb", "Sb", "Sb", "Sb", "Sb", "In", "Sb", "In", "In", "In", "In", "In", "In", "In", "In", "In", "In", "In", "In", "In", "In", "In", "In", "In", "In", "In", "In", "In", "In", "In", "In", "In", "In"], "cartesian_positions_angstrom": [[0.998, 4.458, -17.744], [-4.839, 8.896, -16.559], [0.1, 8.328, -15.987], [-6.264, 6.081, -16.009], [-2.681, 6.734, -16.178], [-2.021, 3.909, -17.368], [-9.249, 7.491, -16.117], [1.232, 5.762, -15.057], [-4.029, 4.784, -14.285], [1.69, 2.725, -14.477], [-4.586, 11.138, -14.262], [-2.338, 9.241, -14.426], [-1.228, 3.716, -14.03], [-0.016, 6.082, -12.271], [-4.332, 6.11, -11.974], [-4.369, 12.294, -11.856], [-2.265, 7.768, -11.97], [2.272, 7.835, -12.008], [-6.505, 7.633, -11.917], [-4.319, 4.62, -9.766], [-4.347, 10.725, -9.737], [0.016, 4.608, -9.793], [-2.154, 9.225, -9.758], [-6.512, 9.192, -9.757], [-2.155, 3.072, -9.758], [-4.332, 6.138, -7.59], [-4.342, 12.266, -7.583], [0.011, 6.13, -7.608], [-2.16, 7.671, -7.596], [-6.508, 7.66, -7.584], [2.171, 7.674, -7.592], [-4.336, 4.599, -5.42], [-4.336, 10.731, -5.42], [0.0, 4.599, -5.42], [-2.168, 9.198, -5.42], [-6.504, 9.198, -5.42], [-2.168, 3.066, -5.42], [-2.168, 7.665, -3.252], [-6.504, 7.665, -3.252], [-2.168, 1.533, -3.252], [-4.336, 6.132, -3.252], [-4.336, 12.264, -3.252], [0.0, 6.132, -3.252], [-4.336, 4.599, -1.084], [-4.336, 10.731, -1.084], [0.0, 4.599, -1.084], [-2.168, 9.198, -1.084], [-6.504, 9.198, -1.084], [-2.168, 3.066, -1.084], [-2.168, 7.665, 1.084], [-6.504, 7.665, 1.084], [-2.168, 1.533, 1.084], [-4.336, 6.132, 1.084], [4.336, 6.132, 1.084], [0.0, 6.132, 1.084], [-4.336, 4.599, 3.252], [-4.336, 10.731, 3.252], [0.0, 4.599, 3.252], [-2.168, 9.198, 3.252], [-6.504, 9.198, 3.252], [-2.168, 3.066, 3.252], [-2.168, 7.665, 5.42], [-6.504, 7.665, 5.42], [-2.168, 1.533, 5.42], [-4.336, 6.132, 5.42], [4.336, 6.132, 5.42], [0.0, 6.132, 5.42], [-4.336, 4.598, 7.591], [-0.014, 4.606, 7.604], [-4.337, 10.725, 7.586], [-6.515, 9.215, 7.573], [-2.166, 9.196, 7.602], [-2.176, 3.066, 7.588], [-4.339, 6.136, 9.754], [-0.014, 6.142, 9.786], [-4.33, 12.284, 9.737], [-6.5, 7.657, 9.696], [-2.169, 7.679, 9.782], [2.157, 7.649, 9.73], [-0.019, 4.78, 12.062], [-4.368, 4.882, 12.068], [-6.508, 9.161, 12.08], [-4.36, 10.949, 12.011], [-2.226, 9.158, 12.244], [-2.224, 3.084, 12.076], [-3.514, 6.888, 14.035], [-0.073, 5.761, 14.777], [-6.358, 7.815, 14.585], [-4.552, 12.334, 14.489], [-2.458, 1.88, 14.63], [-1.116, 8.651, 15.072], [-2.796, 4.657, 15.951], [-6.492, 5.09, 16.118], [-5.343, 10.172, 16.298], [0.239, 3.26, 16.351], [-4.557, 4.114, 18.419], [-4.547, 7.328, 17.282], [-7.618, 7.266, 18.335], [-2.29, 1.733, 17.63], [-3.555, 10.261, 18.782], [1.704, 5.045, 18.636], [-1.463, 7.367, 17.832], [-4.447, 5.078, 21.209], [-3.301, 7.728, 20.428], [-6.21, 8.835, 20.596], [-1.332, 4.562, 18.963], [-7.544, 5.994, 21.221], [-9.939, 8.0, 20.583], [-0.127, 7.911, 20.688]]}, "structure_relaxed_in_r2scan": {"lattice_angstrom": [[4.336, 6.132, 0.0], [-8.672, 6.132, 0.0], [0.87, 0.878, 39.609]], "species": ["In", "In", "In", "In", "In", "In", "In", "In", "In", "In", "In", "In", "In", "In", "Ga", "Ga", "Sb", "Sb", "Sb", "Sb", "Sb", "Sb", "Ga", "Ga", "Ga", "Ga", "Ga", "Ga", "Sb", "Sb", "Sb", "Sb", "Sb", "Sb", "Ga", "Ga", "Ga", "Sb", "Sb", "Sb", "Ga", "Ga", "Ga", "Sb", "Sb", "Sb", "Ga", "Ga", "Ga", "Sb", "Sb", "Sb", "Ga", "Ga", "Ga", "Sb", "Sb", "Sb", "Ga", "Ga", "Ga", "Sb", "Sb", "Sb", "Ga", "Ga", "Ga", "Sb", "Sb", "Sb", "Ga", "Ga", "Ga", "Ga", "Ga", "Ga", "Sb", "Sb", "Sb", "Sb", "Sb", "In", "Sb", "In", "In", "In", "In", "In", "In", "In", "In", "In", "In", "In", "In", "In", "In", "In", "In", "In", "In", "In", "In", "In", "In", "In", "In", "In", "In"], "cartesian_positions_angstrom": [[0.863, 4.474, -17.751], [-4.786, 8.887, -16.54], [0.073, 8.359, -16.029], [-6.295, 6.069, -16.009], [-2.697, 6.729, -16.24], [-2.176, 3.943, -17.508], [-9.266, 7.563, -16.207], [1.24, 5.776, -15.038], [-3.973, 4.788, -14.29], [1.719, 2.771, -14.432], [-4.536, 11.152, -14.28], [-2.29, 9.236, -14.39], [-1.252, 3.651, -14.026], [0.008, 6.06, -12.268], [-4.314, 6.095, -11.968], [-4.34, 12.286, -11.837], [-2.242, 7.759, -11.946], [2.297, 7.823, -11.966], [-6.478, 7.625, -11.909], [-4.312, 4.61, -9.759], [-4.338, 10.708, -9.73], [0.029, 4.598, -9.779], [-2.145, 9.216, -9.735], [-6.505, 9.179, -9.736], [-2.144, 3.077, -9.718], [-4.33, 6.13, -7.587], [-4.338, 12.263, -7.578], [0.011, 6.131, -7.598], [-2.158, 7.663, -7.589], [-6.499, 7.652, -7.579], [2.175, 7.665, -7.577], [-4.336, 4.599, -5.42], [-4.336, 10.731, -5.42], [0.0, 4.599, -5.42], [-2.168, 9.198, -5.42], [-6.504, 9.198, -5.42], [-2.168, 3.066, -5.42], [-2.168, 7.665, -3.252], [-6.504, 7.665, -3.252], [-2.168, 1.533, -3.252], [-4.336, 6.132, -3.252], [-4.336, 12.264, -3.252], [0.0, 6.132, -3.252], [-4.336, 4.599, -1.084], [-4.336, 10.731, -1.084], [0.0, 4.599, -1.084], [-2.168, 9.198, -1.084], [-6.504, 9.198, -1.084], [-2.168, 3.066, -1.084], [-2.168, 7.665, 1.084], [-6.504, 7.665, 1.084], [-2.168, 1.533, 1.084], [-4.336, 6.132, 1.084], [4.336, 6.132, 1.084], [0.0, 6.132, 1.084], [-4.336, 4.599, 3.252], [-4.336, 10.731, 3.252], [0.0, 4.599, 3.252], [-2.168, 9.198, 3.252], [-6.504, 9.198, 3.252], [-2.168, 3.066, 3.252], [-2.168, 7.665, 5.42], [-6.504, 7.665, 5.42], [-2.168, 1.533, 5.42], [-4.336, 6.132, 5.42], [4.336, 6.132, 5.42], [0.0, 6.132, 5.42], [-4.337, 4.59, 7.579], [-0.011, 4.599, 7.59], [-4.337, 10.721, 7.572], [-6.514, 9.215, 7.565], [-2.17, 9.197, 7.587], [-2.172, 3.066, 7.575], [-4.343, 6.13, 9.722], [-0.02, 6.149, 9.738], [-4.33, 12.283, 9.697], [-6.502, 7.654, 9.688], [-2.177, 7.672, 9.753], [2.159, 7.639, 9.706], [-0.036, 4.782, 12.009], [-4.388, 4.852, 12.044], [-6.527, 9.155, 12.073], [-4.362, 10.937, 11.962], [-2.248, 9.115, 12.234], [-2.233, 3.05, 12.06], [-3.571, 6.88, 13.995], [-0.159, 5.79, 14.688], [-6.353, 7.852, 14.608], [-4.522, 12.34, 14.417], [-2.424, 1.878, 14.654], [-1.131, 8.699, 15.065], [-2.828, 4.649, 15.901], [-6.531, 5.11, 16.15], [-5.38, 10.218, 16.305], [0.197, 3.325, 16.336], [-4.546, 4.149, 18.447], [-4.527, 7.322, 17.264], [-7.602, 7.292, 18.389], [-2.227, 1.746, 17.683], [-3.618, 10.26, 18.832], [1.738, 5.004, 18.733], [-1.409, 7.41, 17.916], [-4.438, 5.149, 21.243], [-3.228, 7.764, 20.495], [-6.172, 8.772, 20.675], [-1.333, 4.573, 19.003], [-7.558, 5.922, 21.308], [-9.936, 7.954, 20.643], [-0.087, 7.995, 20.796]]}}, {"contact_face": "(110)", "contact_strains_percent": [4.9, -5.3], "area_angstrom2": 79.8, "formula": "Ga31In42Sb36", "electron_barrier_eV": 0.5, "hole_barrier_eV": 0.04, "interface_energy_J_per_m2": 0.17, "k_mesh": [4, 4, 1], "largest_force_eV_per_angstrom": 0.046, "relaxation_settled": true, "thickest_mixed_layer_angstrom": 0.0, "contact_atoms": 42, "contact_atoms_over_3.6_angstrom_from_the_semiconductors": 30, "structure_from_the_learned_potential": {"lattice_angstrom": [[4.336, 6.132, 0.0], [-8.672, 6.132, 0.0], [-4.544, 2.687, 39.589]], "species": ["In", "In", "In", "In", "In", "In", "In", "In", "In", "In", "In", "In", "In", "In", "Sb", "Sb", "Ga", "Sb", "Sb", "Sb", "Sb", "Ga", "Ga", "Ga", "Ga", "Ga", "Ga", "Sb", "Sb", "Sb", "Sb", "Sb", "Sb", "Ga", "Ga", "Ga", "Sb", "Sb", "Sb", "Ga", "Ga", "Ga", "Sb", "Sb", "Sb", "Ga", "Ga", "Ga", "Sb", "Sb", "Sb", "Ga", "Ga", "Ga", "Sb", "Sb", "Sb", "Ga", "Ga", "Ga", "Sb", "Sb", "Sb", "Ga", "Ga", "Ga", "Sb", "Sb", "Sb", "Ga", "Ga", "Ga", "Ga", "Ga", "Ga", "Sb", "Sb", "Sb", "Sb", "Sb", "In", "Sb", "In", "In", "In", "In", "In", "In", "In", "In", "In", "In", "In", "In", "In", "In", "In", "In", "In", "In", "In", "In", "In", "In", "In", "In", "In", "In", "In"], "cartesian_positions_angstrom": [[-2.114, 5.581, -16.579], [0.131, 2.398, -16.569], [0.726, 6.722, -16.68], [-1.022, 9.146, -16.19], [-6.61, 6.149, -16.157], [3.34, 5.808, -15.265], [-3.898, 7.949, -16.083], [0.043, 4.675, -14.541], [-6.176, 9.048, -14.49], [-2.443, 2.792, -14.773], [-4.298, 5.202, -14.35], [-3.028, 9.933, -13.878], [-4.25, 12.142, -12.22], [-0.007, 6.112, -12.119], [-2.225, 7.849, -11.986], [2.219, 7.812, -12.109], [-4.303, 6.234, -11.894], [-6.416, 7.791, -11.939], [-4.327, 4.613, -9.786], [-0.009, 4.598, -9.73], [-4.336, 10.737, -9.729], [-2.16, 3.064, -9.812], [-2.17, 9.208, -9.735], [-6.505, 9.228, -9.72], [-4.324, 6.124, -7.599], [0.002, 6.137, -7.581], [-4.34, 12.28, -7.583], [2.163, 7.676, -7.615], [-2.16, 7.666, -7.58], [-6.498, 7.658, -7.581], [-4.336, 4.599, -5.42], [-4.336, 10.731, -5.42], [0.0, 4.599, -5.42], [-2.168, 9.198, -5.42], [-6.504, 9.198, -5.42], [-2.168, 3.066, -5.42], [-2.168, 7.665, -3.252], [-6.504, 7.665, -3.252], [-2.168, 1.533, -3.252], [-4.336, 6.132, -3.252], [-4.336, 12.264, -3.252], [0.0, 6.132, -3.252], [-4.336, 4.599, -1.084], [-4.336, 10.731, -1.084], [0.0, 4.599, -1.084], [-2.168, 9.198, -1.084], [-6.504, 9.198, -1.084], [-2.168, 3.066, -1.084], [-2.168, 7.665, 1.084], [-6.504, 7.665, 1.084], [-2.168, 1.533, 1.084], [-4.336, 6.132, 1.084], [4.336, 6.132, 1.084], [0.0, 6.132, 1.084], [-4.336, 4.599, 3.252], [-4.336, 10.731, 3.252], [0.0, 4.599, 3.252], [-2.168, 9.198, 3.252], [-6.504, 9.198, 3.252], [-2.168, 3.066, 3.252], [-2.168, 7.665, 5.42], [-6.504, 7.665, 5.42], [-2.168, 1.533, 5.42], [-4.336, 6.132, 5.42], [4.336, 6.132, 5.42], [0.0, 6.132, 5.42], [-4.334, 4.596, 7.596], [-4.339, 10.735, 7.594], [-0.003, 4.605, 7.602], [-6.502, 9.213, 7.567], [-2.167, 9.194, 7.602], [-2.173, 3.074, 7.586], [-4.37, 12.289, 9.75], [-4.336, 6.115, 9.774], [0.002, 6.144, 9.784], [-6.505, 7.64, 9.677], [-2.181, 7.668, 9.775], [2.141, 7.7, 9.76], [0.104, 4.697, 12.031], [-4.353, 11.058, 12.073], [-2.143, 9.299, 12.118], [-4.271, 4.903, 12.145], [-6.357, 9.065, 12.116], [-2.106, 2.995, 12.255], [3.245, 6.863, 13.97], [-5.478, 6.962, 13.897], [-0.01, 6.07, 14.513], [-2.402, 8.042, 14.646], [1.03, 8.884, 15.168], [-5.684, 4.579, 15.968], [-4.908, 8.845, 16.272], [-7.649, 7.001, 16.128], [-0.358, 3.554, 16.258], [2.327, 5.28, 16.394], [-2.688, 5.66, 16.387], [-2.183, 8.35, 18.011], [-5.382, 6.95, 18.516], [-3.776, 11.061, 18.345], [0.533, 2.641, 19.067], [-2.414, 1.66, 17.947], [-0.319, 5.811, 18.587], [-3.873, 4.141, 18.789], [-7.147, 6.236, 20.975], [-5.76, 10.064, 20.453], [-10.215, 7.144, 20.756], [-0.128, 6.954, 21.638], [-1.536, 4.25, 20.934], [-1.583, 9.519, 20.881], [-3.386, 6.885, 20.797]]}, "structure_relaxed_in_r2scan": {"lattice_angstrom": [[4.336, 6.132, 0.0], [-8.672, 6.132, 0.0], [-4.518, 2.693, 39.691]], "species": ["In", "In", "In", "In", "In", "In", "In", "In", "In", "In", "In", "In", "In", "In", "Sb", "Sb", "Ga", "Sb", "Sb", "Sb", "Sb", "Ga", "Ga", "Ga", "Ga", "Ga", "Ga", "Sb", "Sb", "Sb", "Sb", "Sb", "Sb", "Ga", "Ga", "Ga", "Sb", "Sb", "Sb", "Ga", "Ga", "Ga", "Sb", "Sb", "Sb", "Ga", "Ga", "Ga", "Sb", "Sb", "Sb", "Ga", "Ga", "Ga", "Sb", "Sb", "Sb", "Ga", "Ga", "Ga", "Sb", "Sb", "Sb", "Ga", "Ga", "Ga", "Sb", "Sb", "Sb", "Ga", "Ga", "Ga", "Ga", "Ga", "Ga", "Sb", "Sb", "Sb", "Sb", "Sb", "In", "Sb", "In", "In", "In", "In", "In", "In", "In", "In", "In", "In", "In", "In", "In", "In", "In", "In", "In", "In", "In", "In", "In", "In", "In", "In", "In", "In", "In"], "cartesian_positions_angstrom": [[-2.16, 5.533, -16.498], [0.211, 2.391, -16.55], [0.661, 6.764, -16.764], [-1.048, 9.186, -16.126], [-6.643, 6.122, -16.1], [3.29, 5.727, -15.514], [-3.916, 7.976, -16.195], [0.087, 4.697, -14.564], [-6.173, 9.043, -14.431], [-2.49, 2.757, -14.824], [-4.294, 5.238, -14.312], [-3.104, 9.906, -13.867], [-4.24, 12.086, -12.214], [0.023, 6.131, -12.125], [-2.219, 7.862, -11.972], [2.27, 7.83, -12.146], [-4.295, 6.238, -11.861], [-6.428, 7.765, -11.894], [-4.32, 4.605, -9.77], [-0.004, 4.607, -9.734], [-4.337, 10.729, -9.703], [-2.152, 3.065, -9.812], [-2.165, 9.212, -9.712], [-6.508, 9.23, -9.692], [-4.315, 6.124, -7.592], [0.004, 6.14, -7.576], [-4.34, 12.283, -7.571], [2.168, 7.678, -7.618], [-2.156, 7.666, -7.572], [-6.492, 7.652, -7.575], [-4.336, 4.599, -5.42], [-4.336, 10.731, -5.42], [0.0, 4.599, -5.42], [-2.168, 9.198, -5.42], [-6.504, 9.198, -5.42], [-2.168, 3.066, -5.42], [-2.168, 7.665, -3.252], [-6.504, 7.665, -3.252], [-2.168, 1.533, -3.252], [-4.336, 6.132, -3.252], [-4.336, 12.264, -3.252], [0.0, 6.132, -3.252], [-4.336, 4.599, -1.084], [-4.336, 10.731, -1.084], [0.0, 4.599, -1.084], [-2.168, 9.198, -1.084], [-6.504, 9.198, -1.084], [-2.168, 3.066, -1.084], [-2.168, 7.665, 1.084], [-6.504, 7.665, 1.084], [-2.168, 1.533, 1.084], [-4.336, 6.132, 1.084], [4.336, 6.132, 1.084], [0.0, 6.132, 1.084], [-4.336, 4.599, 3.252], [-4.336, 10.731, 3.252], [0.0, 4.599, 3.252], [-2.168, 9.198, 3.252], [-6.504, 9.198, 3.252], [-2.168, 3.066, 3.252], [-2.168, 7.665, 5.42], [-6.504, 7.665, 5.42], [-2.168, 1.533, 5.42], [-4.336, 6.132, 5.42], [4.336, 6.132, 5.42], [0.0, 6.132, 5.42], [-4.327, 4.588, 7.582], [-4.33, 10.718, 7.58], [0.001, 4.589, 7.592], [-6.496, 9.202, 7.563], [-2.156, 9.186, 7.594], [-2.17, 3.071, 7.57], [-4.363, 12.264, 9.725], [-4.335, 6.105, 9.747], [-0.005, 6.11, 9.769], [-6.505, 7.621, 9.666], [-2.173, 7.651, 9.762], [2.139, 7.654, 9.71], [0.105, 4.649, 12.022], [-4.337, 11.031, 12.061], [-2.1, 9.288, 12.103], [-4.223, 4.882, 12.124], [-6.342, 9.024, 12.125], [-2.092, 2.92, 12.189], [3.358, 6.88, 13.94], [-5.391, 6.93, 13.911], [-0.041, 6.08, 14.477], [-2.405, 8.094, 14.674], [1.084, 8.828, 15.106], [-5.59, 4.538, 15.995], [-4.944, 8.908, 16.262], [-7.58, 6.908, 16.121], [-0.364, 3.472, 16.323], [2.31, 5.372, 16.408], [-2.594, 5.681, 16.381], [-2.244, 8.326, 18.111], [-5.441, 7.026, 18.545], [-3.814, 11.025, 18.361], [0.612, 2.719, 19.129], [-2.461, 1.676, 18.099], [-0.419, 5.732, 18.644], [-3.982, 4.172, 18.718], [-7.176, 6.352, 20.956], [-5.827, 10.323, 20.616], [-10.152, 7.358, 20.927], [-0.08, 6.995, 21.442], [-1.769, 4.362, 21.084], [-1.631, 9.66, 20.913], [-3.47, 6.95, 20.817]]}}, {"contact_face": "(101)", "contact_strains_percent": [2.9, 0.3], "area_angstrom2": 79.8, "formula": "Ga31In47Sb36", "electron_barrier_eV": 0.49, "hole_barrier_eV": 0.05, "interface_energy_J_per_m2": 0.24, "rough_electron_barriers_at_the_semiconductors_upper_and_lower_faces_from_the_field_in_its_middle_eV": [0.43, 0.54], "k_mesh": [4, 2, 1], "largest_force_eV_per_angstrom": 0.049, "relaxation_settled": true, "thickest_mixed_layer_angstrom": 0.1, "contact_atoms": 47, "contact_atoms_over_3.6_angstrom_from_the_semiconductors": 34, "structure_from_the_learned_potential": {"lattice_angstrom": [[0.0, 6.132, 0.0], [-13.008, 0.0, 0.0], [2.462, -1.321, 40.999]], "species": ["In", "In", "In", "In", "In", "In", "In", "In", "In", "In", "In", "In", "In", "In", "In", "Sb", "Sb", "Sb", "Sb", "Sb", "Sb", "Ga", "Ga", "Ga", "Ga", "Ga", "Ga", "Sb", "Sb", "Sb", "Sb", "Sb", "Sb", "Ga", "Ga", "Ga", "Sb", "Sb", "Sb", "Ga", "Ga", "Ga", "Sb", "Sb", "Sb", "Ga", "Ga", "Ga", "Sb", "Sb", "Sb", "Ga", "Ga", "Ga", "Sb", "Sb", "Sb", "Ga", "Ga", "Ga", "Sb", "Sb", "Sb", "Ga", "Ga", "Ga", "Sb", "Sb", "Sb", "Ga", "Ga", "Ga", "Ga", "Ga", "Ga", "Sb", "Sb", "Sb", "Sb", "Ga", "Sb", "Sb", "In", "In", "In", "In", "In", "In", "In", "In", "In", "In", "In", "In", "In", "In", "In", "In", "In", "In", "In", "In", "In", "In", "In", "In", "In", "In", "In", "In", "In", "In", "In", "In"], "cartesian_positions_angstrom": [[-1.604, 2.498, -16.174], [-11.359, 2.53, -16.216], [-8.071, 2.352, -16.159], [-4.883, 2.319, -16.126], [-6.486, 5.77, -16.236], [-3.124, 5.854, -16.275], [-9.818, 5.873, -16.265], [0.04, 5.846, -16.096], [-3.418, 3.94, -13.997], [-9.567, 3.926, -14.001], [-6.492, 3.943, -13.857], [0.022, 3.592, -13.769], [0.004, 6.134, -12.322], [-4.278, 6.05, -12.152], [-8.71, 6.045, -12.16], [-2.166, 1.907, -12.175], [-10.826, 1.902, -12.176], [-6.495, 1.679, -12.063], [0.005, 4.69, -9.78], [-4.328, 4.585, -9.71], [-8.669, 4.586, -9.712], [-2.129, 3.102, -9.78], [-10.869, 3.103, -9.782], [-6.5, 3.034, -9.766], [0.003, 6.145, -7.578], [-4.327, 6.145, -7.577], [-8.676, 6.144, -7.578], [-10.847, 1.545, -7.615], [-2.156, 1.544, -7.614], [-6.502, 1.526, -7.583], [0.0, 4.599, -5.42], [-8.672, 4.599, -5.42], [-4.336, 4.599, -5.42], [-10.84, 3.066, -5.42], [-6.504, 3.066, -5.42], [-2.168, 3.066, -5.42], [-10.84, 1.533, -3.252], [-6.504, 1.533, -3.252], [-2.168, 1.533, -3.252], [-8.672, 0.0, -3.252], [-4.336, 0.0, -3.252], [0.0, 0.0, -3.252], [-8.672, 4.599, -1.084], [-4.336, 4.599, -1.084], [0.0, 4.599, -1.084], [-6.504, 3.066, -1.084], [-2.168, 3.066, -1.084], [-10.84, 3.066, -1.084], [-6.504, 1.533, 1.084], [-2.168, 1.533, 1.084], [-10.84, 1.533, 1.084], [-4.336, 0.0, 1.084], [0.0, 0.0, 1.084], [-8.672, 0.0, 1.084], [-4.336, 4.599, 3.252], [0.0, 4.599, 3.252], [-8.672, 4.599, 3.252], [-2.168, 3.066, 3.252], [-10.84, 3.066, 3.252], [-6.504, 3.066, 3.252], [-2.168, 1.533, 5.42], [-10.84, 1.533, 5.42], [-6.504, 1.533, 5.42], [0.0, 0.0, 5.42], [-8.672, 0.0, 5.42], [-4.336, 0.0, 5.42], [-4.346, 4.604, 7.593], [-8.681, 4.586, 7.592], [0.003, 4.605, 7.597], [-2.17, 3.082, 7.578], [-6.513, 3.067, 7.589], [-10.845, 3.06, 7.596], [-4.366, 6.181, 9.74], [-8.688, 6.071, 9.785], [-12.994, 6.158, 9.763], [-6.559, 1.521, 9.738], [-2.172, 1.534, 9.732], [-10.811, 1.518, 9.755], [-4.288, 4.66, 11.895], [-2.174, 3.114, 11.832], [-0.04, 4.636, 11.93], [-8.685, 4.963, 12.185], [-6.617, 3.051, 12.133], [-10.714, 3.002, 12.186], [-8.74, 1.186, 14.016], [-0.679, 5.706, 14.513], [-2.26, 2.203, 14.344], [-3.8, 5.694, 14.519], [-5.675, 1.914, 14.624], [-11.893, 1.983, 14.671], [-7.252, 3.332, 16.807], [-3.912, 3.405, 16.695], [-0.706, 3.429, 16.74], [-5.706, 6.125, 16.984], [-8.837, 6.205, 16.814], [-11.945, 6.156, 17.041], [-10.353, 3.328, 16.902], [-2.308, 6.278, 17.285], [-4.117, 1.617, 19.338], [-5.628, 4.482, 19.62], [-7.31, 1.633, 19.413], [-8.865, 4.648, 19.62], [-10.433, 1.628, 19.503], [-12.134, 4.517, 19.619], [-0.616, 1.648, 19.399], [-2.392, 4.35, 19.704], [-3.976, 6.144, 21.991], [-5.622, 2.974, 22.376], [-7.195, 6.156, 22.028], [-8.872, 3.028, 22.283], [-10.514, 6.092, 22.086], [-12.097, 2.986, 22.325], [-0.771, 6.129, 22.008], [-2.359, 2.935, 22.432]]}, "structure_relaxed_in_r2scan": {"lattice_angstrom": [[0.0, 6.132, 0.0], [-13.008, 0.0, 0.0], [2.553, -1.369, 40.92]], "species": ["In", "In", "In", "In", "In", "In", "In", "In", "In", "In", "In", "In", "In", "In", "In", "Sb", "Sb", "Sb", "Sb", "Sb", "Sb", "Ga", "Ga", "Ga", "Ga", "Ga", "Ga", "Sb", "Sb", "Sb", "Sb", "Sb", "Sb", "Ga", "Ga", "Ga", "Sb", "Sb", "Sb", "Ga", "Ga", "Ga", "Sb", "Sb", "Sb", "Ga", "Ga", "Ga", "Sb", "Sb", "Sb", "Ga", "Ga", "Ga", "Sb", "Sb", "Sb", "Ga", "Ga", "Ga", "Sb", "Sb", "Sb", "Ga", "Ga", "Ga", "Sb", "Sb", "Sb", "Ga", "Ga", "Ga", "Ga", "Ga", "Ga", "Sb", "Sb", "Sb", "Sb", "Ga", "Sb", "Sb", "In", "In", "In", "In", "In", "In", "In", "In", "In", "In", "In", "In", "In", "In", "In", "In", "In", "In", "In", "In", "In", "In", "In", "In", "In", "In", "In", "In", "In", "In", "In", "In"], "cartesian_positions_angstrom": [[-1.64, 2.441, -16.174], [-11.365, 2.467, -16.33], [-8.078, 2.336, -16.157], [-4.862, 2.364, -16.103], [-6.451, 5.838, -16.096], [-3.193, 5.872, -16.179], [-9.832, 5.847, -16.344], [0.011, 5.852, -16.301], [-3.405, 3.89, -13.935], [-9.618, 3.926, -14.048], [-6.541, 3.88, -13.842], [0.028, 3.756, -13.971], [0.032, 6.121, -12.249], [-4.256, 6.04, -12.131], [-8.698, 6.016, -12.18], [-2.165, 1.861, -12.144], [-10.797, 1.866, -12.203], [-6.487, 1.657, -12.02], [0.01, 4.658, -9.748], [-4.329, 4.573, -9.691], [-8.661, 4.58, -9.714], [-2.135, 3.08, -9.762], [-10.852, 3.081, -9.804], [-6.496, 3.032, -9.731], [0.014, 6.149, -7.569], [-4.321, 6.146, -7.57], [-8.678, 6.14, -7.579], [-10.839, 1.546, -7.616], [-2.149, 1.536, -7.598], [-6.5, 1.514, -7.569], [0.0, 4.599, -5.42], [-8.672, 4.599, -5.42], [-4.336, 4.599, -5.42], [-10.84, 3.066, -5.42], [-6.504, 3.066, -5.42], [-2.168, 3.066, -5.42], [-10.84, 1.533, -3.252], [-6.504, 1.533, -3.252], [-2.168, 1.533, -3.252], [-8.672, 0.0, -3.252], [-4.336, 0.0, -3.252], [0.0, 0.0, -3.252], [-8.672, 4.599, -1.084], [-4.336, 4.599, -1.084], [0.0, 4.599, -1.084], [-6.504, 3.066, -1.084], [-2.168, 3.066, -1.084], [-10.84, 3.066, -1.084], [-6.504, 1.533, 1.084], [-2.168, 1.533, 1.084], [-10.84, 1.533, 1.084], [-4.336, 0.0, 1.084], [0.0, 0.0, 1.084], [-8.672, 0.0, 1.084], [-4.336, 4.599, 3.252], [0.0, 4.599, 3.252], [-8.672, 4.599, 3.252], [-2.168, 3.066, 3.252], [-10.84, 3.066, 3.252], [-6.504, 3.066, 3.252], [-2.168, 1.533, 5.42], [-10.84, 1.533, 5.42], [-6.504, 1.533, 5.42], [0.0, 0.0, 5.42], [-8.672, 0.0, 5.42], [-4.336, 0.0, 5.42], [-4.347, 4.604, 7.595], [-8.682, 4.589, 7.587], [0.003, 4.608, 7.597], [-2.168, 3.087, 7.573], [-6.513, 3.071, 7.589], [-10.848, 3.061, 7.599], [-4.364, 6.19, 9.729], [-8.687, 6.09, 9.764], [-13.008, 6.155, 9.762], [-6.554, 1.538, 9.756], [-2.175, 1.537, 9.725], [-10.825, 1.526, 9.771], [-4.261, 4.665, 11.893], [-2.194, 3.038, 11.872], [-0.079, 4.608, 11.926], [-8.68, 4.919, 12.142], [-6.573, 3.038, 12.184], [-10.749, 2.996, 12.224], [-8.749, 1.071, 13.978], [-0.55, 5.736, 14.51], [-2.282, 2.159, 14.366], [-3.87, 5.645, 14.552], [-5.724, 1.903, 14.716], [-11.773, 1.961, 14.769], [-7.264, 3.522, 16.785], [-3.912, 3.419, 16.681], [-0.73, 3.444, 16.662], [-5.711, 6.188, 17.059], [-8.897, 6.344, 16.823], [-12.02, 6.224, 17.163], [-10.394, 3.533, 16.915], [-2.302, 6.298, 17.146], [-4.054, 1.585, 19.319], [-5.562, 4.444, 19.593], [-7.246, 1.694, 19.358], [-8.818, 4.648, 19.585], [-10.398, 1.627, 19.435], [-12.157, 4.339, 19.568], [-0.705, 1.554, 19.428], [-2.352, 4.325, 19.629], [-3.916, 6.13, 21.949], [-5.555, 3.004, 22.383], [-7.149, 6.179, 21.937], [-8.866, 2.968, 22.152], [-10.577, 6.055, 21.931], [-12.128, 2.96, 22.304], [-0.77, 6.114, 22.007], [-2.346, 3.006, 22.516]]}}, {"contact_face": "(001)", "contact_strains_percent": [0.3, -5.4], "area_angstrom2": 79.8, "formula": "Ga31In49Sb36", "electron_barrier_eV": 0.47, "hole_barrier_eV": 0.06, "interface_energy_J_per_m2": 0.24, "k_mesh": [4, 2, 1], "largest_force_eV_per_angstrom": 0.059, "relaxation_settled": true, "thickest_mixed_layer_angstrom": 0.1, "contact_atoms": 49, "contact_atoms_over_3.6_angstrom_from_the_semiconductors": 36, "structure_from_the_learned_potential": {"lattice_angstrom": [[0.0, 6.132, 0.0], [-13.008, 0.0, 0.0], [6.48, -0.372, 41.846]], "species": ["In", "In", "In", "In", "In", "In", "In", "In", "In", "In", "In", "In", "In", "In", "In", "In", "Sb", "Sb", "Sb", "Sb", "Sb", "Sb", "Ga", "Ga", "Ga", "Ga", "Ga", "Ga", "Sb", "Sb", "Sb", "Sb", "Sb", "Sb", "Ga", "Ga", "Ga", "Sb", "Sb", "Sb", "Ga", "Ga", "Ga", "Sb", "Sb", "Sb", "Ga", "Ga", "Ga", "Sb", "Sb", "Sb", "Ga", "Ga", "Ga", "Sb", "Sb", "Sb", "Ga", "Ga", "Ga", "Sb", "Sb", "Sb", "Ga", "Ga", "Ga", "Sb", "Sb", "Sb", "Ga", "Ga", "Ga", "Ga", "Ga", "Ga", "Sb", "Sb", "Sb", "Sb", "Sb", "Ga", "Sb", "In", "In", "In", "In", "In", "In", "In", "In", "In", "In", "In", "In", "In", "In", "In", "In", "In", "In", "In", "In", "In", "In", "In", "In", "In", "In", "In", "In", "In", "In", "In", "In", "In"], "cartesian_positions_angstrom": [[-14.002, -0.099, -17.032], [-8.887, 2.563, -16.414], [-5.767, 2.626, -16.537], [-2.563, 2.695, -16.545], [-4.155, 0.076, -17.168], [-7.297, -0.262, -16.561], [-10.404, -0.002, -17.153], [-12.303, 2.615, -16.088], [-4.227, 4.715, -14.689], [-12.116, 5.757, -14.723], [-1.41, 3.873, -13.999], [-10.113, 3.78, -13.965], [-7.087, 3.997, -14.022], [-8.658, 5.974, -12.172], [-0.122, 6.17, -12.02], [-4.362, 6.205, -12.225], [-2.188, 1.876, -12.057], [-6.593, 1.799, -12.152], [-10.795, 1.715, -12.057], [-4.353, 4.646, -9.8], [-12.969, 4.56, -9.707], [-8.649, 4.593, -9.699], [-2.186, 3.112, -9.737], [-6.501, 3.052, -9.808], [-10.78, 3.034, -9.756], [-4.346, 6.129, -7.6], [0.003, 6.144, -7.583], [-8.658, 6.152, -7.569], [-2.176, 1.535, -7.599], [-6.493, 1.547, -7.609], [-10.836, 1.526, -7.578], [0.0, 4.599, -5.42], [-8.672, 4.599, -5.42], [-4.336, 4.599, -5.42], [-10.84, 3.066, -5.42], [-6.504, 3.066, -5.42], [-2.168, 3.066, -5.42], [-10.84, 1.533, -3.252], [-6.504, 1.533, -3.252], [-2.168, 1.533, -3.252], [-8.672, 0.0, -3.252], [-4.336, 0.0, -3.252], [0.0, 0.0, -3.252], [-8.672, 4.599, -1.084], [-4.336, 4.599, -1.084], [0.0, 4.599, -1.084], [-6.504, 3.066, -1.084], [-2.168, 3.066, -1.084], [-10.84, 3.066, -1.084], [-6.504, 1.533, 1.084], [-2.168, 1.533, 1.084], [-10.84, 1.533, 1.084], [-4.336, 0.0, 1.084], [0.0, 0.0, 1.084], [-8.672, 0.0, 1.084], [-4.336, 4.599, 3.252], [0.0, 4.599, 3.252], [-8.672, 4.599, 3.252], [-2.168, 3.066, 3.252], [-10.84, 3.066, 3.252], [-6.504, 3.066, 3.252], [-2.168, 1.533, 5.42], [-10.84, 1.533, 5.42], [-6.504, 1.533, 5.42], [0.0, 0.0, 5.42], [-8.672, 0.0, 5.42], [-4.336, 0.0, 5.42], [-4.356, 4.589, 7.576], [-12.994, 4.596, 7.576], [-8.679, 4.606, 7.629], [-2.167, 3.103, 7.55], [-6.526, 3.055, 7.6], [-10.831, 3.043, 7.62], [-4.332, 6.169, 9.698], [-13.035, 6.158, 9.718], [-8.669, 6.124, 9.832], [-2.179, 1.572, 9.694], [-6.507, 1.54, 9.779], [-10.841, 1.515, 9.808], [-0.15, 4.612, 11.88], [-4.206, 4.826, 11.998], [-2.285, 3.011, 11.928], [-8.693, 4.797, 12.152], [-6.47, 3.092, 12.181], [-10.865, 3.024, 12.235], [-3.231, 1.021, 13.671], [-0.466, 6.116, 14.288], [-8.512, 0.17, 14.62], [-5.965, 1.596, 14.589], [-1.052, 3.1, 14.879], [-11.086, 1.69, 14.742], [-4.165, 4.006, 15.031], [-2.484, 6.009, 16.691], [-9.114, 2.242, 17.062], [-5.785, 5.868, 16.941], [-8.87, 5.174, 17.403], [-12.013, 5.586, 16.898], [-2.64, 2.886, 17.665], [-12.311, 2.666, 17.468], [-5.997, 2.866, 17.459], [-0.827, 0.569, 19.292], [-10.579, 0.803, 19.523], [-7.308, 0.835, 19.57], [-4.122, 0.632, 19.498], [-0.927, 3.773, 20.125], [-10.683, 3.895, 19.983], [-7.41, 3.924, 20.138], [-4.243, 3.78, 20.226], [-2.371, 6.889, 22.104], [-12.264, 7.056, 22.173], [-8.961, 7.011, 22.202], [-5.713, 6.918, 22.344], [-2.476, 3.764, 22.863], [-12.313, 3.959, 22.772], [-9.078, 3.881, 22.705], [-5.773, 3.742, 23.003]]}, "structure_relaxed_in_r2scan": {"lattice_angstrom": [[0.0, 6.132, 0.0], [-13.008, 0.0, 0.0], [6.449, -0.398, 41.61]], "species": ["In", "In", "In", "In", "In", "In", "In", "In", "In", "In", "In", "In", "In", "In", "In", "In", "Sb", "Sb", "Sb", "Sb", "Sb", "Sb", "Ga", "Ga", "Ga", "Ga", "Ga", "Ga", "Sb", "Sb", "Sb", "Sb", "Sb", "Sb", "Ga", "Ga", "Ga", "Sb", "Sb", "Sb", "Ga", "Ga", "Ga", "Sb", "Sb", "Sb", "Ga", "Ga", "Ga", "Sb", "Sb", "Sb", "Ga", "Ga", "Ga", "Sb", "Sb", "Sb", "Ga", "Ga", "Ga", "Sb", "Sb", "Sb", "Ga", "Ga", "Ga", "Sb", "Sb", "Sb", "Ga", "Ga", "Ga", "Ga", "Ga", "Ga", "Sb", "Sb", "Sb", "Sb", "Sb", "Ga", "Sb", "In", "In", "In", "In", "In", "In", "In", "In", "In", "In", "In", "In", "In", "In", "In", "In", "In", "In", "In", "In", "In", "In", "In", "In", "In", "In", "In", "In", "In", "In", "In", "In", "In"], "cartesian_positions_angstrom": [[-14.045, -0.112, -16.972], [-8.824, 2.513, -16.349], [-5.745, 2.558, -16.493], [-2.57, 2.62, -16.511], [-4.182, 0.061, -17.174], [-7.334, -0.285, -16.559], [-10.434, 0.115, -17.155], [-12.387, 2.505, -16.123], [-4.214, 4.738, -14.703], [-12.117, 5.655, -14.734], [-1.443, 3.891, -13.985], [-10.1, 3.737, -13.995], [-7.08, 4.041, -13.981], [-8.673, 5.979, -12.198], [-0.097, 6.164, -12.039], [-4.355, 6.189, -12.226], [-2.179, 1.867, -12.062], [-6.59, 1.798, -12.148], [-10.795, 1.72, -12.041], [-4.35, 4.647, -9.794], [-12.964, 4.565, -9.714], [-8.641, 4.606, -9.702], [-2.179, 3.115, -9.733], [-6.498, 3.06, -9.795], [-10.772, 3.047, -9.738], [-4.343, 6.136, -7.596], [0.004, 6.146, -7.584], [-8.654, 6.155, -7.566], [-2.174, 1.534, -7.597], [-6.49, 1.548, -7.604], [-10.832, 1.524, -7.575], [0.0, 4.599, -5.42], [-8.672, 4.599, -5.42], [-4.336, 4.599, -5.42], [-10.84, 3.066, -5.42], [-6.504, 3.066, -5.42], [-2.168, 3.066, -5.42], [-10.84, 1.533, -3.252], [-6.504, 1.533, -3.252], [-2.168, 1.533, -3.252], [-8.672, 0.0, -3.252], [-4.336, 0.0, -3.252], [0.0, 0.0, -3.252], [-8.672, 4.599, -1.084], [-4.336, 4.599, -1.084], [0.0, 4.599, -1.084], [-6.504, 3.066, -1.084], [-2.168, 3.066, -1.084], [-10.84, 3.066, -1.084], [-6.504, 1.533, 1.084], [-2.168, 1.533, 1.084], [-10.84, 1.533, 1.084], [-4.336, 0.0, 1.084], [0.0, 0.0, 1.084], [-8.672, 0.0, 1.084], [-4.336, 4.599, 3.252], [0.0, 4.599, 3.252], [-8.672, 4.599, 3.252], [-2.168, 3.066, 3.252], [-10.84, 3.066, 3.252], [-6.504, 3.066, 3.252], [-2.168, 1.533, 5.42], [-10.84, 1.533, 5.42], [-6.504, 1.533, 5.42], [0.0, 0.0, 5.42], [-8.672, 0.0, 5.42], [-4.336, 0.0, 5.42], [-4.356, 4.593, 7.583], [-12.998, 4.6, 7.582], [-8.68, 4.605, 7.636], [-2.169, 3.098, 7.558], [-6.525, 3.059, 7.602], [-10.837, 3.047, 7.626], [-4.336, 6.16, 9.718], [-13.047, 6.145, 9.738], [-8.671, 6.137, 9.831], [-2.186, 1.573, 9.713], [-6.507, 1.55, 9.793], [-10.854, 1.517, 9.821], [-0.154, 4.603, 11.913], [-4.224, 4.828, 12.036], [-2.288, 3.001, 11.969], [-8.711, 4.823, 12.178], [-6.499, 3.078, 12.221], [-10.859, 3.0, 12.27], [-3.24, 0.999, 13.736], [-0.472, 6.094, 14.332], [-8.522, 0.214, 14.634], [-5.974, 1.621, 14.658], [-1.032, 3.068, 14.999], [-11.148, 1.727, 14.806], [-4.076, 3.929, 15.054], [-2.47, 5.986, 16.712], [-9.078, 2.204, 17.087], [-5.7, 5.812, 16.914], [-8.847, 5.106, 17.376], [-11.977, 5.562, 16.903], [-2.607, 2.915, 17.775], [-12.255, 2.671, 17.542], [-5.929, 2.852, 17.536], [-0.795, 0.584, 19.196], [-10.552, 0.743, 19.427], [-7.333, 0.792, 19.411], [-4.151, 0.69, 19.414], [-0.934, 3.891, 20.106], [-10.656, 3.867, 19.936], [-7.424, 3.911, 20.088], [-4.244, 3.907, 20.228], [-2.368, 6.932, 21.931], [-12.284, 7.028, 21.98], [-8.943, 7.004, 22.064], [-5.781, 6.982, 22.18], [-2.501, 3.74, 22.813], [-12.351, 3.882, 22.698], [-9.109, 3.842, 22.628], [-5.753, 3.764, 22.966]]}}], "notes_on_the_results": {"notes": ["in cells 1, 2, 3 and 4 the two interfaces together are rich in the semiconductor's anions, as the search could choose among a face's endings and add atoms; a real contact with fewer to draw on could have another barrier", "the chemical potentials given are in the middle of the range that the two crystals allow; the search could add or remove atoms at those, as if from a reservoir, and the interface energy includes what that gained; had the two crystals been their only source, with pure elements left over, the same cells would give about 0.3 J/m², or less if those elements reacted in turn", "the calculated gap is 0.2 to 0.4 eV narrower than the measured one"]}, "run_times": ["structure search with the learned potential PET-MAD, 7 runs (109 to 163 atoms): 458 to 721 s each on 16 vCPUs (AMD EPYC, Intel Xeon).", "r²SCAN relaxation in our DFT code, 4 runs (109 to 116 atoms): 90 to 151 s each on 16 vCPUs (AMD EPYC, Intel Xeon).", "r²SCAN single point in our DFT code (109 atoms): 901 s on 16 vCPUs (AMD EPYC).", "r²SCAN single point in our DFT code, 3 runs (109 to 116 atoms): 102 to 229 s each on 16 vCPUs (AMD EPYC, Intel Xeon)."]}